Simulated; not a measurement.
{"formula": "ThO2", "space_group": "Pnma", "property": "relaxed structure and formation energy", "method": {"name": "r²SCAN", "program": "our DFT code", "known_error": "On oxides and halides in our tests, it missed measured formation enthalpies by 0.07 eV per atom and volumes by 1% on average. Its competing phases and elements may have used any of our builds. Put on one zero, their energies agreed within 0.13 meV per atom in nine of ten, but about one magnetic run in fifty ended in another state."}, "notes": ["A learned potential took the relaxation's first steps, and DFT finished it. No distortion of lower symmetry was looked for, except any that an order of spins or orbitals brings, so the crystal may be unstable against one.", "The values with spin–orbit coupling rest on a further run, with no atom moved. All the others leave it out. In our tests on ThN and ThTe, the coupling raised the formation energy by 0.01 eV per atom in our DFT code, but by 0.06 and 0.03 in VASP.", "The hull is built from a list of measured and predicted phases of these elements, in the same method. Most of those were relaxed by a learned potential and then loosely by DFT, which in a few left the potential's cell as it was.", "In our tests the cohesive energies of Th to Cm missed by up to 1 eV per atom.", "A label such as O1 counts that element's sites, in the structure's order.", "The formation energy is relative to fcc Th and O₂ molecules.", "A real form can lie above another if it is made at high pressure or temperature. DFT can also misrank two forms, as r²SCAN puts rutile above anatase, and hcp Co above bcc.", "Thorium has no stable isotope, so this crystal is radioactive.", "The gap in r²SCAN is typically 20 to 30% too narrow, by our tests."], "structure": {"cell": {"a": 6.155, "b": 3.765, "c": 7.109}, "sites": [["Th", "4c", 0.2486, 0.25, 0.1], ["O", "4c", 0.0177, 0.25, 0.8418], ["O", "4c", 0.1381, 0.25, 0.4246]], "relaxed_in": "r²SCAN", "before_relaxation": {"source": "a calculated one from the Materials Project", "space_group": "Pnma", "cell": {"a": 6.183, "b": 3.784, "c": 7.146}, "sites": [["Th", "4c", 0.2481, 0.25, 0.0993], ["O", "4c", 0.0178, 0.25, 0.8428], ["O", "4c", 0.1376, 0.25, 0.4248]]}}, "values": {"formation_energy_eV_per_atom": -4.06, "energy_above_hull_meV_per_atom": 134, "cohesive_energy_eV_per_atom": 7.93, "band_gap_eV": 4.02, "gap_is_direct": true, "least_direct_gap_eV": 4.02, "density_g_per_cm3": 10.65, "volume_Å3_per_atom": 13.73, "magnetic_order": "none", "formation_energy_with_spin_orbit_eV_per_atom": -4.06, "band_gap_with_spin_orbit_eV": 3.99, "least_direct_gap_with_spin_orbit_eV": 3.99, "dimensions_of_bonding": 3, "is_polar": false, "nearest_neighbours_Å": {"Th–O": 2.32}, "neighbours": {"Th": "9 O (7 at 2.32 to 2.53 and 2 at 2.93 Å) [1 more O at 3.55 Å]", "O1": "5 Th (1 at 2.32, 2 at 2.53 and 2 at 2.93 Å)", "O2": "4 Th (2 at 2.36, 1 at 2.40 and 1 at 2.41 Å)"}, "shortest_distances_of_other_pairs_Å": {"Th–Th": 3.74}, "lowest_mixture_of_other_formulas": [{"formula": "Th13O24", "space_group": "P1", "share_of_atoms": 0.949, "formation_energy_eV_per_atom": -4.032, "structure_is_by_analogy": true}, {"formula": "O2", "space_group": "C2/m", "share_of_atoms": 0.051, "formation_energy_eV_per_atom": -0.028, "structure_is_from": "the Materials Project"}], "energy_above_that_mixture_meV_per_atom": -233}, "measured": ["Measured on ThO2 (Fm-3m): band gap 5.75 eV.", "Measured on ThO2 (fluorite (cubic), Fm-3m): band gap 5.4 eV (single crystal, spectroscopic ellipsometry).", "Measured on ThO2 (Fm-3m): band gap 5.5 eV (approximate).", "Measured on ThO2 (cubic, Fm-3m): cohesive energy 7.95 eV per atom (atomization enthalpy at 298 K, thermochemical cycle).", "Measured on ThO2 (Fm-3m): cohesive energy 8.022 eV per atom (heats of formation).", "Measured on ThO2 (fluorite, Fm-3m): density 10.05 g/cm³ (ceramic, 298 K).", "Measured on ThO2 (face-centred cubic, Fm-3m): density 10 g/cm³.", "Measured on ThO2 (thorianite, Fm-3m): density 9.7 g/cm³ (mineral, specific gravity).", "Measured on ThO2 (thorianite, cubic, Fm-3m): formation enthalpy -1227 kJ/mol, or -4.2381 eV/atom (298 K).", "Measured on ThO2 (fluorite, Fm-3m): formation enthalpy -1226.4 kJ/mol (298 K, combustion calorimetry).", "Measured on ThO2 (fluorite, Fm-3m): formation enthalpy -293 kcal/mol (298 K).", "Measured on ThO2 (Fm-3m): volume 14.57 Å³/atom (diffraction).", "Measured on ThO2 (Fm-3m): volume 14.63 Å³/atom (diffraction)."], "notes_on_the_results": {"notes": ["Through its 9 O, Th shares faces with 4 Th, edges with 8 Th, and corners with 4 Th.", "The crystal lies 134 meV per atom above another structure of this formula, a measured one (COD 1541590) in space group Fm-3m. That structure has a formation energy of −4.194 eV per atom and 14.6 Å³ per atom, and is listed with 3 atoms in its primitive cell. On its own mesh of k-points, that structure's gap is 4.9 eV in r²SCAN.", "The relaxed crystal is itself among the listed phases, one from the Materials Project, and the Materials Project or the COD lists a sample in its space group.", "No moments survive from a start with parallel spins.", "The band gap is direct, at Γ."]}, "run_times": {"relaxation_and_ground_state": ["Our DFT code, r²SCAN single point, 3 runs (12 atoms): from 6 s (54 k-points) to 15 s (224 k-points) on 4 vCPUs (AMD EPYC), summing to 32 s.", "Our DFT code, r²SCAN relaxation (12 atoms, 60 k-points, 6 steps): 12 s on 4 vCPUs (AMD EPYC).", "Our DFT code, r²SCAN single point with band energies, 2 runs (12 atoms, 60 k-points): 8 s (bands at 4 k-points) and 17 s (bands at 87 k-points) on 4 vCPUs (AMD EPYC).", "Our DFT code, r²SCAN+SOC single point with band energies (12 atoms, 54 k-points, bands at 12 k-points): 10 s on 16 vCPUs (AMD EPYC).", "Together these used 7.3 vCPU-minutes."]}}